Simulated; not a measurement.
{"material": "amorphous Si₀.₇Y₀.₃O₁.₈₅ on 4H-SiC", "family": "amorphous insulators on GaN and silicon carbide", "design": {"channel": "4H-SiC", "host": "Si", "guest": "Y", "share": 0.3, "nitrogen": 0}, "what": "one periodic stack of amorphous Si₀.₇Y₀.₃O₁.₈₅ and 4H-SiC(0001), with two interfaces", "formula": "Y10C120H24O75Si144", "method": "Quenched from the melt with the learned potential PET-MAD, and partly relaxed in r²SCAN with the channel's inner planes held. The barriers use this stack's line-up, HSE06 edges for the channel, and dielectric-dependent PBE0 edges for the vibrating glass. The channel is two mirrored halves, whose backs are capped with hydrogen and face each other across a gap.", "check_against_measurements": {"summary": "Barriers for holes were compared with 18 photoemission values from three groups, mostly of simple oxides on GaN. A change of insulator within one group's values was 0.63 eV off, against 1.03 eV for predicting no change, but among the metal oxides alone it was hardly better than predicting no change. Barriers for electrons failed the same check (1.6 eV off, no better than no change), and oxynitrides, the interface's own dipole and the other properties are unchecked.", "properties": {"barrier for holes": {"bar": "missed, with an error in a change of 0.63 eV, where 0.5 was allowed and predicting no change gives 1.03", "least_change_taken_as_resolved": "0.65 eV"}}, "failed": {"barrier for electrons": "an error in a change of 1.63 eV, against a bar of 0.50 and 1.60 for predicting no change"}}, "known_limit": "Against 12 measured cases on GaN and SiC, ten of this method's conduction edges were within about 0.8 eV, as often high as low. MgO's was about 3 eV too low, and that of an oxide of Al and Ti 1.5 eV too high. So a change in the barrier for electrons between insulators was no better than predicting none.", "caveats": ["By our own rule, a cell is partly crystallised if its cations' strongest Bragg peak is over half a perfect crystal's. Glassy ones have 0.15 to 0.4 of it, and some lie between.", "The hybrid's gaps of these glasses can miss those of real films by about 2 eV either way. Silica's is 9.9 eV against a measured 8.9 (Afanas'ev and Stesmans, 2000), and MgO's barriers on GaN are 2.3 eV for holes and 0.1 for electrons, against a measured 1.2 and 2.8 (Supardan and colleagues, 2019)."], "against_photoemission": "This very pair wasn't compared. In the check's SiO₂ on 4H-SiC, the insulator's conduction edge over the channel's valence edge is 0.13 eV above one group's measured value, and the barrier for holes is 0.88 eV above one group's measured value. This design may miss by another amount.", "quench_ps": 13.8, "partly_crystallised": false, "strongest_bragg_peak_of_the_cations": 0.234, "barriers_ev": {"electrons": 2.103, "holes": 2.57}, "r2scan_gap_at_one_k_point_ev": 1.988, "largest_force_left_ev_angstrom": 0.074, "structure_from_learned_potential": {"lattice_angstrom": [[9.228, 5.328, 0.0], [-9.228, 5.328, 0.0], [0.0, 0.0, 44.377]], "sites_fractional": [["Si", 0.0042, 0.5068, 0.6136], ["Si", 0.1673, 0.8386, 0.6182], ["Si", 0.9959, 0.9978, 0.6212], ["Si", 0.1659, 0.3361, 0.6154], ["Si", 0.3328, 0.6781, 0.6196], ["Si", 0.3333, 0.1752, 0.618], ["Si", 0.5022, 0.5061, 0.6097], ["Si", 0.6624, 0.8396, 0.6201], ["Si", 0.502, 0.0085, 0.6193], ["Si", 0.673, 0.3458, 0.6188], ["Si", 0.8397, 0.6726, 0.6159], ["Si", 0.8374, 0.1754, 0.6185], ["C", 0.1694, 0.6736, 0.6022], ["C", 0.3347, 0.0083, 0.6045], ["C", 0.1629, 0.1664, 0.6044], ["C", 0.3345, 0.5067, 0.6043], ["C", 0.4992, 0.8392, 0.6037], ["C", 0.5029, 0.3383, 0.6033], ["C", 0.6694, 0.6735, 0.604], ["C", 0.8336, 0.0044, 0.6058], ["C", 0.6706, 0.1763, 0.605], ["C", 0.8357, 0.5051, 0.602], ["C", 0.0014, 0.8401, 0.6032], ["C", 0.0012, 0.3369, 0.6013], ["Si", 0.1679, 0.6688, 0.5605], ["Si", 0.3334, 0.0011, 0.5616], ["Si", 0.1646, 0.1647, 0.5613], ["Si", 0.3331, 0.5017, 0.5603], ["Si", 0.4996, 0.8348, 0.5615], ["Si", 0.5006, 0.3331, 0.5601], ["Si", 0.6675, 0.6687, 0.5603], ["Si", 0.8334, 0.001, 0.562], ["Si", 0.6676, 0.1683, 0.5617], ["Si", 0.8337, 0.5004, 0.5601], ["Si", 0.0008, 0.8352, 0.561], ["Si", 0.9994, 0.3329, 0.5598], ["C", 0.1667, 0.5, 0.5467], ["C", 0.3333, 0.8333, 0.5467], ["C", 0.1667, 1.0, 0.5467], ["C", 0.3333, 0.3333, 0.5467], ["C", 0.5, 0.6667, 0.5467], ["C", 0.5, 0.1667, 0.5467], ["C", 0.6667, 0.5, 0.5467], ["C", 0.8333, 0.8333, 0.5467], ["C", 0.6667, 1.0, 0.5467], ["C", 0.8333, 0.3333, 0.5467], ["C", 0.0, 0.6667, 0.5467], ["C", 0.0, 0.1667, 0.5467], ["Si", 0.1667, 0.5, 0.5041], ["Si", 0.3333, 0.8333, 0.5041], ["Si", 0.1667, 1.0, 0.5041], ["Si", 0.3333, 0.3333, 0.5041], ["Si", 0.5, 0.6667, 0.5041], ["Si", 0.5, 0.1667, 0.5041], ["Si", 0.6667, 0.5, 0.5041], ["Si", 0.8333, 0.8333, 0.5041], ["Si", 0.6667, 1.0, 0.5041], ["Si", 0.8333, 0.3333, 0.5041], ["Si", 0.0, 0.6667, 0.5041], ["Si", 0.0, 0.1667, 0.5041], ["C", 0.1667, 0.6667, 0.4898], ["C", 0.3333, 0.0, 0.4898], ["C", 0.1667, 0.1667, 0.4898], ["C", 0.3333, 0.5, 0.4898], ["C", 0.5, 0.8333, 0.4898], ["C", 0.5, 0.3333, 0.4898], ["C", 0.6667, 0.6667, 0.4898], ["C", 0.8333, 0.0, 0.4898], ["C", 0.6667, 0.1667, 0.4898], ["C", 0.8333, 0.5, 0.4898], ["C", 0.0, 0.8333, 0.4898], ["C", 0.0, 0.3333, 0.4898], ["Si", 0.1667, 0.6667, 0.4473], ["Si", 0.3333, 0.0, 0.4473], ["Si", 0.1667, 0.1667, 0.4473], ["Si", 0.3333, 0.5, 0.4473], ["Si", 0.5, 0.8333, 0.4473], ["Si", 0.5, 0.3333, 0.4473], ["Si", 0.6667, 0.6667, 0.4473], ["Si", 0.8333, 0.0, 0.4473], ["Si", 0.6667, 0.1667, 0.4473], ["Si", 0.8333, 0.5, 0.4473], ["Si", 0.0, 0.8333, 0.4473], ["Si", 0.0, 0.3333, 0.4473], ["C", 1.0, 0.5, 0.4333], ["C", 0.1667, 0.8333, 0.4333], ["C", 0.0, 0.0, 0.4333], ["C", 0.1667, 0.3333, 0.4333], ["C", 0.3333, 0.6667, 0.4333], ["C", 0.3333, 0.1667, 0.4333], ["C", 0.5, 0.5, 0.4333], ["C", 0.6667, 0.8333, 0.4333], ["C", 0.5, 1.0, 0.4333], ["C", 0.6667, 0.3333, 0.4333], ["C", 0.8333, 0.6667, 0.4333], ["C", 0.8333, 0.1667, 0.4333], ["Si", 1.0, 0.5, 0.3906], ["Si", 0.1667, 0.8333, 0.3906], ["Si", 0.0, 0.0, 0.3906], ["Si", 0.1667, 0.3333, 0.3906], ["Si", 0.3333, 0.6667, 0.3906], ["Si", 0.3333, 0.1667, 0.3906], ["Si", 0.5, 0.5, 0.3906], ["Si", 0.6667, 0.8333, 0.3906], ["Si", 0.5, 1.0, 0.3906], ["Si", 0.6667, 0.3333, 0.3906], ["Si", 0.8333, 0.6667, 0.3906], ["Si", 0.8333, 0.1667, 0.3906], ["C", 0.1667, 0.6667, 0.3764], ["C", 0.3333, 0.0, 0.3764], ["C", 0.1667, 0.1667, 0.3764], ["C", 0.3333, 0.5, 0.3764], ["C", 0.5, 0.8333, 0.3764], ["C", 0.5, 0.3333, 0.3764], ["C", 0.6667, 0.6667, 0.3764], ["C", 0.8333, 0.0, 0.3764], ["C", 0.6667, 0.1667, 0.3764], ["C", 0.8333, 0.5, 0.3764], ["C", 0.0, 0.8333, 0.3764], ["C", 0.0, 0.3333, 0.3764], ["H", 0.1667, 0.6667, 0.3523], ["H", 0.3333, 0.0, 0.3523], ["H", 0.1667, 0.1667, 0.3523], ["H", 0.3333, 0.5, 0.3523], ["H", 0.5, 0.8333, 0.3523], ["H", 0.5, 0.3333, 0.3523], ["H", 0.6667, 0.6667, 0.3523], ["H", 0.8333, 0.0, 0.3523], ["H", 0.6667, 0.1667, 0.3523], ["H", 0.8333, 0.5, 0.3523], ["H", 0.0, 0.8333, 0.3523], ["H", 0.0, 0.3333, 0.3523], ["Si", 0.0022, 0.503, 0.0005], ["Si", 0.1643, 0.8277, 0.9997], ["Si", 0.9971, 0.9966, 0.0008], ["Si", 0.1667, 0.3327, 0.9991], ["Si", 0.3248, 0.6607, 0.0006], ["Si", 0.3404, 0.1679, 0.9995], ["Si", 0.4936, 0.4964, 0.9995], ["Si", 0.6677, 0.831, 0.0], ["Si", 0.4991, 0.9974, 0.9981], ["Si", 0.6659, 0.3328, 0.0022], ["Si", 0.8314, 0.6618, 0.0017], ["Si", 0.8332, 0.17, 0.9985], ["C", 0.1651, 0.6664, 0.0159], ["C", 0.3324, 0.9969, 0.013], ["C", 0.1674, 0.1647, 0.0124], ["C", 0.3302, 0.4976, 0.0145], ["C", 0.4984, 0.8298, 0.0123], ["C", 0.4991, 0.3347, 0.0151], ["C", 0.6633, 0.6626, 0.014], ["C", 0.8323, 0.0011, 0.014], ["C", 0.6641, 0.1627, 0.014], ["C", 0.8352, 0.4996, 0.0152], ["C", 0.9993, 0.8314, 0.0144], ["C", 0.0011, 0.3341, 0.0133], ["Si", 0.1662, 0.6666, 0.0574], ["Si", 0.3335, 0.9995, 0.0562], ["Si", 0.1669, 0.1665, 0.0562], ["Si", 0.3325, 0.4994, 0.0568], ["Si", 0.4999, 0.8331, 0.0561], ["Si", 0.4995, 0.3338, 0.057], ["Si", 0.6656, 0.6655, 0.0568], ["Si", 0.833, 0.0005, 0.0566], ["Si", 0.666, 0.1652, 0.0565], ["Si", 0.8341, 0.5002, 0.0573], ["Si", 0.0003, 0.8331, 0.0569], ["Si", 0.0003, 0.3335, 0.0563], ["C", 0.1667, 0.5, 0.0708], ["C", 0.3333, 0.8333, 0.0708], ["C", 0.1667, 1.0, 0.0708], ["C", 0.3333, 0.3333, 0.0708], ["C", 0.5, 0.6667, 0.0708], ["C", 0.5, 0.1667, 0.0708], ["C", 0.6667, 0.5, 0.0708], ["C", 0.8333, 0.8333, 0.0708], ["C", 0.6667, 1.0, 0.0708], ["C", 0.8333, 0.3333, 0.0708], ["C", 0.0, 0.6667, 0.0708], ["C", 0.0, 0.1667, 0.0708], ["Si", 0.1667, 0.5, 0.1135], ["Si", 0.3333, 0.8333, 0.1135], ["Si", 0.1667, 1.0, 0.1135], ["Si", 0.3333, 0.3333, 0.1135], ["Si", 0.5, 0.6667, 0.1135], ["Si", 0.5, 0.1667, 0.1135], ["Si", 0.6667, 0.5, 0.1135], ["Si", 0.8333, 0.8333, 0.1135], ["Si", 0.6667, 1.0, 0.1135], ["Si", 0.8333, 0.3333, 0.1135], ["Si", 0.0, 0.6667, 0.1135], ["Si", 0.0, 0.1667, 0.1135], ["C", 0.1667, 0.6667, 0.1277], ["C", 0.3333, 0.0, 0.1277], ["C", 0.1667, 0.1667, 0.1277], ["C", 0.3333, 0.5, 0.1277], ["C", 0.5, 0.8333, 0.1277], ["C", 0.5, 0.3333, 0.1277], ["C", 0.6667, 0.6667, 0.1277], ["C", 0.8333, 0.0, 0.1277], ["C", 0.6667, 0.1667, 0.1277], ["C", 0.8333, 0.5, 0.1277], ["C", 0.0, 0.8333, 0.1277], ["C", 0.0, 0.3333, 0.1277], ["Si", 0.1667, 0.6667, 0.1702], ["Si", 0.3333, 0.0, 0.1702], ["Si", 0.1667, 0.1667, 0.1702], ["Si", 0.3333, 0.5, 0.1702], ["Si", 0.5, 0.8333, 0.1702], ["Si", 0.5, 0.3333, 0.1702], ["Si", 0.6667, 0.6667, 0.1702], ["Si", 0.8333, 0.0, 0.1702], ["Si", 0.6667, 0.1667, 0.1702], ["Si", 0.8333, 0.5, 0.1702], ["Si", 0.0, 0.8333, 0.1702], ["Si", 0.0, 0.3333, 0.1702], ["C", 1.0, 0.5, 0.1843], ["C", 0.1667, 0.8333, 0.1843], ["C", 0.0, 0.0, 0.1843], ["C", 0.1667, 0.3333, 0.1843], ["C", 0.3333, 0.6667, 0.1843], ["C", 0.3333, 0.1667, 0.1843], ["C", 0.5, 0.5, 0.1843], ["C", 0.6667, 0.8333, 0.1843], ["C", 0.5, 1.0, 0.1843], ["C", 0.6667, 0.3333, 0.1843], ["C", 0.8333, 0.6667, 0.1843], ["C", 0.8333, 0.1667, 0.1843], ["Si", 1.0, 0.5, 0.227], ["Si", 0.1667, 0.8333, 0.227], ["Si", 0.0, 0.0, 0.227], ["Si", 0.1667, 0.3333, 0.227], ["Si", 0.3333, 0.6667, 0.227], ["Si", 0.3333, 0.1667, 0.227], ["Si", 0.5, 0.5, 0.227], ["Si", 0.6667, 0.8333, 0.227], ["Si", 0.5, 1.0, 0.227], ["Si", 0.6667, 0.3333, 0.227], ["Si", 0.8333, 0.6667, 0.227], ["Si", 0.8333, 0.1667, 0.227], ["C", 0.1667, 0.6667, 0.2412], ["C", 0.3333, 0.0, 0.2412], ["C", 0.1667, 0.1667, 0.2412], ["C", 0.3333, 0.5, 0.2412], ["C", 0.5, 0.8333, 0.2412], ["C", 0.5, 0.3333, 0.2412], ["C", 0.6667, 0.6667, 0.2412], ["C", 0.8333, 0.0, 0.2412], ["C", 0.6667, 0.1667, 0.2412], ["C", 0.8333, 0.5, 0.2412], ["C", 0.0, 0.8333, 0.2412], ["C", 0.0, 0.3333, 0.2412], ["H", 0.1667, 0.6667, 0.2653], ["H", 0.3333, 0.0, 0.2653], ["H", 0.1667, 0.1667, 0.2653], ["H", 0.3333, 0.5, 0.2653], ["H", 0.5, 0.8333, 0.2653], ["H", 0.5, 0.3333, 0.2653], ["H", 0.6667, 0.6667, 0.2653], ["H", 0.8333, 0.0, 0.2653], ["H", 0.6667, 0.1667, 0.2653], ["H", 0.8333, 0.5, 0.2653], ["H", 0.0, 0.8333, 0.2653], ["H", 0.0, 0.3333, 0.2653], ["O", 0.9899, 0.264, 0.8229], ["O", 0.3739, 0.8268, 0.8469], ["Si", 0.0197, 0.3574, 0.6654], ["O", 0.3311, 0.2921, 0.9185], ["Y", 0.3365, 0.4788, 0.7745], ["O", 0.9766, 0.4845, 0.8574], ["O", 0.672, 0.3413, 0.9669], ["O", 0.1341, 0.361, 0.7522], ["O", 0.0752, 0.57, 0.7441], ["O", 0.0293, 0.7489, 0.8646], ["O", 0.5588, 0.9585, 0.9038], ["Si", 0.7405, 0.1812, 0.7581], ["O", 0.5507, 0.5301, 0.7464], ["O", 0.3717, 0.0529, 0.9156], ["Y", 0.943, 0.6682, 0.8179], ["O", 0.8975, 0.9798, 0.719], ["O", 0.7987, 0.2097, 0.8999], ["Y", 0.9484, 0.9189, 0.8701], ["O", 0.8472, 0.667, 0.652], ["Si", 0.635, 0.7336, 0.8292], ["O", 0.9716, 0.9704, 0.9636], ["O", 0.0694, 0.4243, 0.6984], ["Si", 0.0341, 0.4043, 0.7345], ["O", 0.547, 0.6449, 0.859], ["O", 0.308, 0.6619, 0.7795], ["O", 0.3407, 0.2192, 0.6533], ["Si", 0.3128, 0.2341, 0.6885], ["O", 0.3018, 0.0308, 0.7574], ["O", 0.5728, 0.6202, 0.7991], ["Si", 0.6763, 0.6301, 0.7705], ["O", 0.5757, 0.1267, 0.7473], ["Si", 0.6917, 0.0664, 0.8804], ["Y", 0.2284, 0.2799, 0.865], ["Si", 0.4575, 0.1048, 0.7737], ["O", 0.4698, 0.0062, 0.7996], ["O", 0.0138, 0.5235, 0.9634], ["O", 0.077, 0.5922, 0.9116], ["Si", 0.6814, 0.3744, 0.7973], ["O", 0.466, 0.4892, 0.9624], ["Y", 0.3646, 0.6758, 0.8794], ["O", 0.7479, 0.0323, 0.7605], ["Si", 0.3237, 0.416, 0.9396], ["O", 0.7614, 0.2831, 0.7878], ["O", 0.4965, 0.9898, 0.961], ["Si", 0.8599, 0.9724, 0.7551], ["O", 0.0504, 0.5225, 0.8039], ["O", 0.62, 0.0829, 0.8497], ["O", 0.8427, 0.1864, 0.9621], ["Si", 0.5158, 0.5514, 0.7102], ["O", 0.0101, 0.4952, 0.6506], ["O", 0.3151, 0.5103, 0.9128], ["O", 0.4758, 0.6737, 0.713], ["Y", 0.8068, 0.3751, 0.9309], ["Si", 0.0681, 0.1731, 0.8075], ["Si", 0.4242, 0.2149, 0.9283], ["O", 0.3699, 0.1374, 0.7049], ["O", 0.144, 0.1693, 0.6969], ["Si", 0.1521, 0.6457, 0.7771], ["O", 0.421, 0.294, 0.8576], ["O", 0.1787, 0.3345, 0.9616], ["O", 0.31, 0.8585, 0.7129], ["Y", 0.4927, 0.8489, 0.6848], ["O", 0.1004, 0.9123, 0.7099], ["O", 0.6503, 0.8326, 0.6557], ["Si", 0.2737, 0.9831, 0.7217], ["O", 0.8247, 0.5377, 0.8964], ["Y", 0.9047, 0.091, 0.9238], ["O", 0.9843, 0.9778, 0.6587], ["Si", 0.5111, 0.9418, 0.8286], ["O", 0.7574, 0.5375, 0.7784], ["O", 0.0707, 0.1204, 0.8957], ["O", 0.8775, 0.5449, 0.6997], ["O", 0.6467, 0.5708, 0.6898], ["Si", 0.0229, 0.0008, 0.6949], ["O", 0.6925, 0.8266, 0.9631], ["O", 0.5813, 0.3189, 0.9139], ["O", 0.863, 0.2867, 0.7349], ["Si", 0.4349, 0.9509, 0.9265], ["O", 0.3212, 0.6826, 0.6559], ["Si", 0.17, 0.6697, 0.9446], ["O", 0.0703, 0.0754, 0.835], ["O", 0.6103, 0.8664, 0.8198], ["O", 0.2145, 0.4841, 0.8494], ["O", 0.832, 0.6733, 0.9644], ["O", 0.7244, 0.445, 0.8301], ["Y", 0.61, 0.4575, 0.8719], ["O", 0.8461, 0.8388, 0.9155], ["O", 0.234, 0.2991, 0.8042], ["O", 0.7838, 0.986, 0.8768], ["Si", 0.9843, 0.601, 0.883], ["O", 0.802, 0.7672, 0.8316], ["O", 0.3822, 0.395, 0.7014], ["Y", 0.1059, 0.6801, 0.6899], ["O", 0.681, 0.3829, 0.6551], ["O", 0.9906, 0.0683, 0.7783], ["Si", 0.7635, 0.5331, 0.6758], ["O", 0.871, 0.2104, 0.6557], ["O", 0.5096, 0.0167, 0.655], ["Si", 0.8317, 0.8129, 0.9504], ["O", 0.1575, 0.8291, 0.6538], ["O", 0.2885, 0.6407, 0.9646], ["O", 0.3709, 0.1805, 0.9637], ["O", 0.1596, 0.8027, 0.9628], ["O", 0.5129, 0.2698, 0.7871], ["O", 0.7858, 0.7973, 0.7626], ["Si", 0.0603, 0.4338, 0.8334], ["O", 0.1075, 0.7645, 0.7848], ["O", 0.155, 0.3464, 0.6519], ["O", 0.3111, 0.7844, 0.9208]]}, "structure_after_r2scan": {"lattice_angstrom": [[9.228, 5.328, 0.0], [-9.228, 5.328, 0.0], [0.0, 0.0, 44.377]], "sites_fractional": [["Si", 0.0035, 0.5044, 0.6135], ["Si", 0.167, 0.836, 0.6184], ["Si", 0.9957, 0.9956, 0.621], ["Si", 0.1661, 0.3342, 0.6155], ["Si", 0.3323, 0.675, 0.6194], ["Si", 0.3331, 0.1731, 0.618], ["Si", 0.5019, 0.5041, 0.6102], ["Si", 0.6624, 0.8368, 0.62], ["Si", 0.5015, 0.0056, 0.6196], ["Si", 0.6725, 0.3431, 0.6184], ["Si", 0.8395, 0.6701, 0.6159], ["Si", 0.8366, 0.1726, 0.6183], ["C", 0.1687, 0.6713, 0.6023], ["C", 0.3345, 0.0063, 0.6047], ["C", 0.163, 0.1648, 0.6044], ["C", 0.3344, 0.5046, 0.6041], ["C", 0.4992, 0.8371, 0.6037], ["C", 0.5023, 0.3364, 0.6032], ["C", 0.6695, 0.6714, 0.604], ["C", 0.8334, 0.0024, 0.6057], ["C", 0.6698, 0.1737, 0.6051], ["C", 0.8355, 0.503, 0.6018], ["C", 0.0013, 0.8381, 0.6034], ["C", 0.001, 0.3351, 0.6013], ["Si", 0.1678, 0.6685, 0.5606], ["Si", 0.3332, 0.0007, 0.5618], ["Si", 0.1645, 0.1643, 0.5614], ["Si", 0.3333, 0.5013, 0.5603], ["Si", 0.4995, 0.8343, 0.5616], ["Si", 0.5006, 0.3329, 0.5601], ["Si", 0.6673, 0.6681, 0.5604], ["Si", 0.8333, 0.0006, 0.5621], ["Si", 0.6675, 0.1679, 0.5618], ["Si", 0.8337, 0.5, 0.5601], ["Si", 0.0008, 0.8348, 0.5611], ["Si", 0.9993, 0.3326, 0.5599], ["C", 0.1667, 0.5, 0.5467], ["C", 0.3333, 0.8333, 0.5467], ["C", 0.1667, 1.0, 0.5467], ["C", 0.3333, 0.3333, 0.5467], ["C", 0.5, 0.6667, 0.5467], ["C", 0.5, 0.1667, 0.5467], ["C", 0.6667, 0.5, 0.5467], ["C", 0.8333, 0.8333, 0.5467], ["C", 0.6667, 1.0, 0.5467], ["C", 0.8333, 0.3333, 0.5467], ["C", 0.0, 0.6667, 0.5467], ["C", 0.0, 0.1667, 0.5467], ["Si", 0.1667, 0.5, 0.5041], ["Si", 0.3333, 0.8333, 0.5041], ["Si", 0.1667, 1.0, 0.5041], ["Si", 0.3333, 0.3333, 0.5041], ["Si", 0.5, 0.6667, 0.5041], ["Si", 0.5, 0.1667, 0.5041], ["Si", 0.6667, 0.5, 0.5041], ["Si", 0.8333, 0.8333, 0.5041], ["Si", 0.6667, 1.0, 0.5041], ["Si", 0.8333, 0.3333, 0.5041], ["Si", 0.0, 0.6667, 0.5041], ["Si", 0.0, 0.1667, 0.5041], ["C", 0.1667, 0.6667, 0.4898], ["C", 0.3333, 0.0, 0.4898], ["C", 0.1667, 0.1667, 0.4898], ["C", 0.3333, 0.5, 0.4898], ["C", 0.5, 0.8333, 0.4898], ["C", 0.5, 0.3333, 0.4898], ["C", 0.6667, 0.6667, 0.4898], ["C", 0.8333, 0.0, 0.4898], ["C", 0.6667, 0.1667, 0.4898], ["C", 0.8333, 0.5, 0.4898], ["C", 0.0, 0.8333, 0.4898], ["C", 0.0, 0.3333, 0.4898], ["Si", 0.1667, 0.6667, 0.4473], ["Si", 0.3333, 0.0, 0.4473], ["Si", 0.1667, 0.1667, 0.4473], ["Si", 0.3333, 0.5, 0.4473], ["Si", 0.5, 0.8333, 0.4473], ["Si", 0.5, 0.3333, 0.4473], ["Si", 0.6667, 0.6667, 0.4473], ["Si", 0.8333, 0.0, 0.4473], ["Si", 0.6667, 0.1667, 0.4473], ["Si", 0.8333, 0.5, 0.4473], ["Si", 0.0, 0.8333, 0.4473], ["Si", 0.0, 0.3333, 0.4473], ["C", 1.0, 0.5, 0.4333], ["C", 0.1667, 0.8333, 0.4333], ["C", 0.0, 0.0, 0.4333], ["C", 0.1667, 0.3333, 0.4333], ["C", 0.3333, 0.6667, 0.4333], ["C", 0.3333, 0.1667, 0.4333], ["C", 0.5, 0.5, 0.4333], ["C", 0.6667, 0.8333, 0.4333], ["C", 0.5, 1.0, 0.4333], ["C", 0.6667, 0.3333, 0.4333], ["C", 0.8333, 0.6667, 0.4333], ["C", 0.8333, 0.1667, 0.4333], ["Si", 1.0, 0.5, 0.3906], ["Si", 0.1667, 0.8333, 0.3906], ["Si", 0.0, 0.0, 0.3906], ["Si", 0.1667, 0.3333, 0.3906], ["Si", 0.3333, 0.6667, 0.3906], ["Si", 0.3333, 0.1667, 0.3906], ["Si", 0.5, 0.5, 0.3906], ["Si", 0.6667, 0.8333, 0.3906], ["Si", 0.5, 1.0, 0.3906], ["Si", 0.6667, 0.3333, 0.3906], ["Si", 0.8333, 0.6667, 0.3906], ["Si", 0.8333, 0.1667, 0.3906], ["C", 0.1667, 0.6667, 0.3764], ["C", 0.3333, 0.0, 0.3764], ["C", 0.1667, 0.1667, 0.3764], ["C", 0.3333, 0.5, 0.3764], ["C", 0.5, 0.8333, 0.3764], ["C", 0.5, 0.3333, 0.3764], ["C", 0.6667, 0.6667, 0.3764], ["C", 0.8333, 0.0, 0.3764], ["C", 0.6667, 0.1667, 0.3764], ["C", 0.8333, 0.5, 0.3764], ["C", 0.0, 0.8333, 0.3764], ["C", 0.0, 0.3333, 0.3764], ["H", 0.1667, 0.6667, 0.3523], ["H", 0.3333, 0.0, 0.3523], ["H", 0.1667, 0.1667, 0.3523], ["H", 0.3333, 0.5, 0.3523], ["H", 0.5, 0.8333, 0.3523], ["H", 0.5, 0.3333, 0.3523], ["H", 0.6667, 0.6667, 0.3523], ["H", 0.8333, 0.0, 0.3523], ["H", 0.6667, 0.1667, 0.3523], ["H", 0.8333, 0.5, 0.3523], ["H", 0.0, 0.8333, 0.3523], ["H", 0.0, 0.3333, 0.3523], ["Si", 0.0017, 0.5004, 0.0008], ["Si", 0.1639, 0.8251, 0.9997], ["Si", 0.9968, 0.994, 0.0008], ["Si", 0.1668, 0.3301, 0.9993], ["Si", 0.3247, 0.6581, 0.0008], ["Si", 0.3392, 0.165, 0.9998], ["Si", 0.4937, 0.4944, 0.9997], ["Si", 0.6675, 0.8291, 0.9999], ["Si", 0.4981, 0.9951, 0.9982], ["Si", 0.6651, 0.3313, 0.002], ["Si", 0.8309, 0.6595, 0.002], ["Si", 0.8327, 0.1678, 0.9984], ["C", 0.165, 0.6643, 0.016], ["C", 0.3317, 0.9946, 0.013], ["C", 0.1668, 0.1621, 0.0125], ["C", 0.3303, 0.4957, 0.0146], ["C", 0.4982, 0.828, 0.0121], ["C", 0.4984, 0.3324, 0.0151], ["C", 0.6629, 0.6608, 0.0141], ["C", 0.8321, 0.9995, 0.0138], ["C", 0.6636, 0.161, 0.0137], ["C", 0.8345, 0.4973, 0.0153], ["C", 0.9993, 0.8293, 0.0144], ["C", 0.0008, 0.3317, 0.0133], ["Si", 0.1661, 0.6662, 0.0574], ["Si", 0.3332, 0.9989, 0.0561], ["Si", 0.1667, 0.1659, 0.0561], ["Si", 0.3325, 0.499, 0.0568], ["Si", 0.4999, 0.8326, 0.056], ["Si", 0.4995, 0.3335, 0.057], ["Si", 0.6653, 0.6651, 0.0567], ["Si", 0.8328, 0.0003, 0.0564], ["Si", 0.6658, 0.1649, 0.0563], ["Si", 0.834, 0.4999, 0.0572], ["Si", 0.0004, 0.8327, 0.0568], ["Si", 0.0003, 0.3331, 0.0563], ["C", 0.1667, 0.5, 0.0708], ["C", 0.3333, 0.8333, 0.0708], ["C", 0.1667, 1.0, 0.0708], ["C", 0.3333, 0.3333, 0.0708], ["C", 0.5, 0.6667, 0.0708], ["C", 0.5, 0.1667, 0.0708], ["C", 0.6667, 0.5, 0.0708], ["C", 0.8333, 0.8333, 0.0708], ["C", 0.6667, 1.0, 0.0708], ["C", 0.8333, 0.3333, 0.0708], ["C", 0.0, 0.6667, 0.0708], ["C", 0.0, 0.1667, 0.0708], ["Si", 0.1667, 0.5, 0.1135], ["Si", 0.3333, 0.8333, 0.1135], ["Si", 0.1667, 1.0, 0.1135], ["Si", 0.3333, 0.3333, 0.1135], ["Si", 0.5, 0.6667, 0.1135], ["Si", 0.5, 0.1667, 0.1135], ["Si", 0.6667, 0.5, 0.1135], ["Si", 0.8333, 0.8333, 0.1135], ["Si", 0.6667, 1.0, 0.1135], ["Si", 0.8333, 0.3333, 0.1135], ["Si", 0.0, 0.6667, 0.1135], ["Si", 0.0, 0.1667, 0.1135], ["C", 0.1667, 0.6667, 0.1277], ["C", 0.3333, 0.0, 0.1277], ["C", 0.1667, 0.1667, 0.1277], ["C", 0.3333, 0.5, 0.1277], ["C", 0.5, 0.8333, 0.1277], ["C", 0.5, 0.3333, 0.1277], ["C", 0.6667, 0.6667, 0.1277], ["C", 0.8333, 0.0, 0.1277], ["C", 0.6667, 0.1667, 0.1277], ["C", 0.8333, 0.5, 0.1277], ["C", 0.0, 0.8333, 0.1277], ["C", 0.0, 0.3333, 0.1277], ["Si", 0.1667, 0.6667, 0.1702], ["Si", 0.3333, 0.0, 0.1702], ["Si", 0.1667, 0.1667, 0.1702], ["Si", 0.3333, 0.5, 0.1702], ["Si", 0.5, 0.8333, 0.1702], ["Si", 0.5, 0.3333, 0.1702], ["Si", 0.6667, 0.6667, 0.1702], ["Si", 0.8333, 0.0, 0.1702], ["Si", 0.6667, 0.1667, 0.1702], ["Si", 0.8333, 0.5, 0.1702], ["Si", 0.0, 0.8333, 0.1702], ["Si", 0.0, 0.3333, 0.1702], ["C", 1.0, 0.5, 0.1843], ["C", 0.1667, 0.8333, 0.1843], ["C", 0.0, 0.0, 0.1843], ["C", 0.1667, 0.3333, 0.1843], ["C", 0.3333, 0.6667, 0.1843], ["C", 0.3333, 0.1667, 0.1843], ["C", 0.5, 0.5, 0.1843], ["C", 0.6667, 0.8333, 0.1843], ["C", 0.5, 1.0, 0.1843], ["C", 0.6667, 0.3333, 0.1843], ["C", 0.8333, 0.6667, 0.1843], ["C", 0.8333, 0.1667, 0.1843], ["Si", 1.0, 0.5, 0.227], ["Si", 0.1667, 0.8333, 0.227], ["Si", 0.0, 0.0, 0.227], ["Si", 0.1667, 0.3333, 0.227], ["Si", 0.3333, 0.6667, 0.227], ["Si", 0.3333, 0.1667, 0.227], ["Si", 0.5, 0.5, 0.227], ["Si", 0.6667, 0.8333, 0.227], ["Si", 0.5, 1.0, 0.227], ["Si", 0.6667, 0.3333, 0.227], ["Si", 0.8333, 0.6667, 0.227], ["Si", 0.8333, 0.1667, 0.227], ["C", 0.1667, 0.6667, 0.2412], ["C", 0.3333, 0.0, 0.2412], ["C", 0.1667, 0.1667, 0.2412], ["C", 0.3333, 0.5, 0.2412], ["C", 0.5, 0.8333, 0.2412], ["C", 0.5, 0.3333, 0.2412], ["C", 0.6667, 0.6667, 0.2412], ["C", 0.8333, 0.0, 0.2412], ["C", 0.6667, 0.1667, 0.2412], ["C", 0.8333, 0.5, 0.2412], ["C", 0.0, 0.8333, 0.2412], ["C", 0.0, 0.3333, 0.2412], ["H", 0.1667, 0.6667, 0.2653], ["H", 0.3333, 0.0, 0.2653], ["H", 0.1667, 0.1667, 0.2653], ["H", 0.3333, 0.5, 0.2653], ["H", 0.5, 0.8333, 0.2653], ["H", 0.5, 0.3333, 0.2653], ["H", 0.6667, 0.6667, 0.2653], ["H", 0.8333, 0.0, 0.2653], ["H", 0.6667, 0.1667, 0.2653], ["H", 0.8333, 0.5, 0.2653], ["H", 0.0, 0.8333, 0.2653], ["H", 0.0, 0.3333, 0.2653], ["O", 0.9881, 0.249, 0.8252], ["O", 0.3743, 0.8129, 0.8465], ["Si", 0.0177, 0.3523, 0.6652], ["O", 0.335, 0.2887, 0.9185], ["Y", 0.3362, 0.4643, 0.7732], ["O", 0.9773, 0.4818, 0.8567], ["O", 0.6704, 0.3415, 0.9666], ["O", 0.1351, 0.3484, 0.7506], ["O", 0.0699, 0.5555, 0.7448], ["O", 0.0264, 0.74, 0.8661], ["O", 0.5569, 0.9579, 0.9038], ["Si", 0.7388, 0.1661, 0.7578], ["O", 0.5587, 0.5243, 0.7454], ["O", 0.3602, 0.04, 0.9163], ["Y", 0.9418, 0.6484, 0.8197], ["O", 0.8975, 0.9692, 0.7195], ["O", 0.8007, 0.2032, 0.8984], ["Y", 0.9453, 0.9081, 0.8702], ["O", 0.8498, 0.6621, 0.652], ["Si", 0.6323, 0.7156, 0.8293], ["O", 0.9712, 0.9657, 0.9635], ["O", 0.0648, 0.4182, 0.6983], ["Si", 0.0321, 0.3923, 0.7343], ["O", 0.5417, 0.626, 0.8588], ["O", 0.3056, 0.6445, 0.7792], ["O", 0.3417, 0.2164, 0.6535], ["Si", 0.3127, 0.2253, 0.6888], ["O", 0.3001, 0.0168, 0.7572], ["O", 0.5729, 0.6047, 0.7988], ["Si", 0.68, 0.6185, 0.7707], ["O", 0.5746, 0.1122, 0.7466], ["Si", 0.69, 0.058, 0.8798], ["Y", 0.2263, 0.2692, 0.8659], ["Si", 0.4568, 0.0887, 0.7733], ["O", 0.4707, 0.9884, 0.7985], ["O", 0.0128, 0.5189, 0.9635], ["O", 0.0783, 0.5837, 0.9118], ["Si", 0.6798, 0.3583, 0.7972], ["O", 0.4673, 0.4865, 0.9625], ["Y", 0.3647, 0.6656, 0.8799], ["O", 0.7455, 0.017, 0.7605], ["Si", 0.3246, 0.4104, 0.9401], ["O", 0.7604, 0.268, 0.7874], ["O", 0.4949, 0.9854, 0.9609], ["Si", 0.8603, 0.9605, 0.7557], ["O", 0.0489, 0.5015, 0.8037], ["O", 0.6196, 0.07, 0.8485], ["O", 0.841, 0.1829, 0.9618], ["Si", 0.5161, 0.5434, 0.71], ["O", 0.0084, 0.4905, 0.6507], ["O", 0.3131, 0.5028, 0.9134], ["O", 0.4728, 0.6633, 0.7129], ["Y", 0.8053, 0.3618, 0.9318], ["Si", 0.0675, 0.1617, 0.8085], ["Si", 0.4206, 0.2039, 0.9287], ["O", 0.368, 0.1259, 0.7047], ["O", 0.1441, 0.1609, 0.6973], ["Si", 0.1494, 0.6287, 0.7777], ["O", 0.416, 0.2784, 0.8577], ["O", 0.1799, 0.3291, 0.9619], ["O", 0.306, 0.8461, 0.7127], ["Y", 0.4923, 0.8415, 0.6849], ["O", 0.0991, 0.9035, 0.7098], ["O", 0.6502, 0.8282, 0.6557], ["Si", 0.2717, 0.9718, 0.7215], ["O", 0.8221, 0.5227, 0.8968], ["Y", 0.8974, 0.0789, 0.9239], ["O", 0.9841, 0.9743, 0.6586], ["Si", 0.5114, 0.9263, 0.828], ["O", 0.7573, 0.5227, 0.7788], ["O", 0.0659, 0.1115, 0.8962], ["O", 0.8728, 0.5403, 0.7002], ["O", 0.6414, 0.5643, 0.6877], ["Si", 0.022, 0.9929, 0.6949], ["O", 0.6935, 0.8246, 0.9629], ["O", 0.5782, 0.2981, 0.9136], ["O", 0.862, 0.2702, 0.7345], ["Si", 0.4312, 0.944, 0.9266], ["O", 0.321, 0.6771, 0.6557], ["Si", 0.1691, 0.6629, 0.945], ["O", 0.0734, 0.0636, 0.8354], ["O", 0.6106, 0.8503, 0.8197], ["O", 0.2114, 0.4725, 0.851], ["O", 0.8311, 0.669, 0.9646], ["O", 0.7204, 0.4256, 0.8303], ["Y", 0.6057, 0.4381, 0.8722], ["O", 0.8448, 0.8297, 0.9156], ["O", 0.2311, 0.2913, 0.8042], ["O", 0.7767, 0.9714, 0.8773], ["Si", 0.9828, 0.5914, 0.884], ["O", 0.7992, 0.7497, 0.8323], ["O", 0.3827, 0.3843, 0.7028], ["Y", 0.1019, 0.6718, 0.6895], ["O", 0.6818, 0.3778, 0.6548], ["O", 0.9893, 0.0589, 0.779], ["Si", 0.7618, 0.5276, 0.6754], ["O", 0.8697, 0.2058, 0.6555], ["O", 0.5082, 0.0094, 0.6553], ["Si", 0.8314, 0.8079, 0.9505], ["O", 0.1579, 0.825, 0.654], ["O", 0.287, 0.6343, 0.9649], ["O", 0.3682, 0.1755, 0.9639], ["O", 0.1593, 0.7975, 0.9628], ["O", 0.5116, 0.2535, 0.7868], ["O", 0.7903, 0.7865, 0.7634], ["Si", 0.0591, 0.4208, 0.8342], ["O", 0.1063, 0.7473, 0.7867], ["O", 0.1542, 0.3432, 0.652], ["O", 0.3109, 0.7763, 0.921]]}, "definitions": "The barrier for holes is the channel's valence edge less the insulator's, and that for electrons is the insulator's conduction edge less the channel's. By our own rule, the glass's valence edge passes over one filled level for every 20 anions, which in oxides usually puts it 0.2 to 0.7 eV under the highest, and with nitrogen can put it further. Its conduction edge passes over up to as many empty levels that are spread over fewer than ten atoms.", "run_times": ["r²SCAN and HSE06 on the channel's crystal (8 atoms): 8 s on 16 vCPUs (Intel Xeon).", "melt, quench and vibrations of the glass with PET-MAD, 6 runs (114 atoms): 1,018 to 1,078 s each on 4 vCPUs (Intel Xeon).", "r²SCAN relaxation of the glass in the DFT code, 6 runs (114 atoms): 362 to 572 s each on 16 vCPUs (AMD EPYC, Intel Xeon).", "levels of the glass in the DFT code, once with HSE06 and twice with dielectric-dependent PBE0, 6 runs (114 atoms): 192 to 746 s each on 16 vCPUs (AMD EPYC, Intel Xeon).", "melt and quench of the insulator on the channel with PET-MAD, 10 runs (277 atoms): 970 to 1,846 s each on 16 vCPUs (AMD EPYC, Intel Xeon).", "r²SCAN relaxation of the stack in the DFT code, 10 runs (373 atoms): 137 to 242 s each on 16 vCPUs (AMD EPYC, Intel Xeon)."]}